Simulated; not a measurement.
{"fragment": "BCl3", "formula": "BCl3", "face": "Mo(111)", "about": "Part of a network of reactions for the thermal atomic layer deposition of Mo on itself. The slab was cut from the crystal at rev-vdW-DF2's lattice (a = 3.149 Å), and is 9.7 Å thick, with its lowest 50% of atoms held. In rev-vdW-DF2 its surface energy is 8% above that of the lowest face that was tried, (110). In rev-vdW-DF2's tests of this slab with Cl, CO and an adatom, a finer k-mesh than the energies' moved an energy of adsorption by up to 0.03 eV (1.5%), a wider cell (where the site was the same) by 0.010 eV (0.6%), and more held layers by 0.06 eV (3.7%), where the percentages are of those energies' mean size.", "method": "Plane-wave PAW DFT. rev-vdW-DF2 made the structures and vibrations, from starts that learned potentials proposed, and r²SCAN+rVV10, optB88-vdW and RPBE are single points on those structures. optB88-vdW is close kin to rev-vdW-DF2, so their agreement shows little, and RPBE has no dispersion, so it binds large fragments too weakly. A star marks what is adsorbed. Each fragment is alone in its cell on a clean face, where a film that grows is crowded and rough. Energies are electronic, with no zero-point energy unless they say so. The slab is Mo84, with its lowest 42 atoms held, in a cell of 1.20 nm² by 25 Å, with a dipole correction. Its k-mesh is 2×2 shifted for structures and 3×3 shifted for energies, which are extrapolated from a Gaussian smearing of 0.2 eV. Each energy had a search for lower electronic states. rev-vdW-DF2's also tested for a magnet, and the other methods have spin only where it found one. Free molecules and solids were relaxed in rev-vdW-DF2 too, in cells and meshes of their own, and each method has one cutoff for them and the slab. Atoms count as bonded within 1.22 times the sum of their covalent radii plus 0.1 Å, and hollows of different stacking aren't told apart. Wavenumbers are with the slab held still, so by the reduced mass the stretch of a bond to one of its atoms is too low, by up to about half where that atom is much the lighter.", "search": "The learned potential PET-MAD relaxed 112 starts, which were made by docking it at random sites. It then tried 64 changes to the lowest. Another learned potential relaxed 144 more starts. DFT relaxed 3 of the proposed structures.", "known_errors": ["Against 9 binding energies of H, O and small molecules on Ru, Rh and Ir, derived from measurements, the mean absolute error was 0.33 eV (29% of the mean size) in rev-vdW-DF2, 0.49 (43%) in r²SCAN+rVV10, 0.33 (29%) in optB88-vdW and 0.29 (25%) in RPBE. In rev-vdW-DF2, all of them were too strong. RPBE's error is mostly that of NH₃ and two alkanes, which it binds too weakly or not at all. In rev-vdW-DF2, 7 differences between them of over 0.2 eV (0.61 on average) were 25% off, and 100% had the right sign. So rev-vdW-DF2 missed our pass mark (0.2 eV and 25%, with differences under 50% off and 85% right in sign). Trends between faces are barely tested. No measured case had a halogen, a precursor or a large ligand, or was on Mo or a compound.", "A random 75 early fragments were searched again, about three times as hard and from another seed. In rev-vdW-DF2 that found a state over 0.1 eV lower (3% of a mean formation energy) in 6 of them, by at most 0.8 eV. The larger ones among them had had about 50 to 65 starts on PET-MAD, where later ones have 112."], "first_starts_that_became_something_else_on_PET-MAD": {"BCl* + 2 Cl*": 61, "BCl2* + Cl*": 8, "B* + 3 Cl*": 2}, "adsorption_energy_eV": {"reaction": "BCl3(g) → BCl3*", "rev-vdW-DF2": -2.58, "r²SCAN+rVV10": -2.89, "optB88-vdW": -2.62, "RPBE": -1.54, "range": "1.35 eV, 56% of their mean size (0.31 eV without RPBE)", "signs": "agree"}, "formation_energy_eV": {"reaction": "3 HCl(g) + BH3(g) → BCl3* + 3 H2(g)", "rev-vdW-DF2": -4.99, "r²SCAN+rVV10": -5.3, "optB88-vdW": -5.04, "RPBE": -3.67, "range": "1.63 eV, 34% of their mean size (0.31 eV without RPBE)", "signs": "agree"}, "desorption": {"about": "Whole, by detailed balance with an ideal gas, assuming that every collision sticks with no barrier, on 15 sites a nm². It may react sooner. The adsorbate's atoms vibrate harmonically on a rigid slab, with imaginary modes and those under 50 cm⁻¹ raised to that, which understates the entropy of what is loosely bound.", "°C": [200, 300, 400], "rev-vdW-DF2_zero_point_change_on_adsorbing_eV": -0.03, "free_energy_of_adsorption_at_10_Pa_eV": {"rev-vdW-DF2": [-1.38, -1.14, -0.9], "r²SCAN+rVV10": [-1.69, -1.44, -1.21], "optB88-vdW": [-1.42, -1.18, -0.94], "RPBE": [-0.34, -0.09, 0.14]}, "log10_rate_constant_per_s": {"rev-vdW-DF2": [-10.8, -6.2, -3.0], "r²SCAN+rVV10": [-14.1, -8.9, -5.2], "optB88-vdW": [-11.2, -6.5, -3.2], "RPBE": [0.3, 3.0, 4.9], "range": [14.4, 11.9, 10.1], "range_without_RPBE": [3.3, 2.7, 2.2]}}, "in_rev-vdW-DF2": {"bonded": "Cl to 1 Mo (×3); B to 1 Mo", "bonds_to_the_slab_Å": {"Cl1–Mo(s)": [2.5], "B2–Mo(s)": [2.29], "Cl3–Mo(s)": [2.51], "Cl4–Mo(s)": [2.5]}, "own_bonds_Å": {"Cl1–B2": 1.97, "B2–Cl3": 1.96, "B2–Cl4": 1.96}, "bader_charge_e": -0.98, "bader_charges_e": {"Cl1": -0.62, "B2": 0.88, "Cl3": -0.62, "Cl4": -0.62}, "work_function_eV": {"clean": 4.27, "with_it": 4.42}, "d_band_centre_of_the_bonded_atoms_when_clean_eV": -0.12, "largest_move_of_a_slab_atom_Å": 0.1, "wavenumbers_cm-1": "39 40 42 183 187 202 206 216 285 420 434 522", "poses_and_their_eV_above_it_on_the_structures_mesh": [["Cl to 1 Mo (×3); B to 1 Mo", 0.0], ["Cl to 1 Mo (×3); B to 1 Mo", 0.76]], "structure_Å": "Cl1 0.00 0.00 2.48; B2 1.73 -0.33 1.61; Cl3 2.88 1.00 2.46; Cl4 2.31 -2.00 2.46; Mo(s) -0.76 0.15 0.10; Mo(s) 1.78 -0.34 -0.68; Mo(s) 3.46 1.62 0.10; Mo(s) 2.62 -2.78 0.10"}, "run_times": ["a search for a fragment's poses with the learned potential PET-MAD (88 atoms): 878 s on 16 vCPUs (Intel Xeon).", "relaxations with a learned potential, and not DFT (88 atoms): 15 s on one shared H100.", "rev-vdW-DF2 relaxation of a slab, 4 runs (84 to 88 atoms): 71 to 142 s each on 16 vCPUs (AMD EPYC, Intel Xeon).", "rev-vdW-DF2 single point on a slab, with a search for lower electronic states, 3 runs (84 to 88 atoms): 55 to 1,349 s each on 16 vCPUs (AMD EPYC, Intel Xeon).", "r²SCAN+rVV10 single point on a slab, with a search for lower electronic states, 2 runs (84 to 88 atoms): 183 to 297 s each on 16 vCPUs (AMD EPYC).", "optB88-vdW single point on a slab, with a search for lower electronic states, 2 runs (84 to 88 atoms): 81 to 123 s each on 16 vCPUs (Intel Xeon).", "RPBE single point on a slab, with a search for lower electronic states, 2 runs (84 to 88 atoms): 93 to 168 s each on 16 vCPUs (Intel Xeon).", "rev-vdW-DF2 force constants of an adsorbate by finite differences in the DFT code (88 atoms): 1,451 s on 16 vCPUs (Intel Xeon)."]}